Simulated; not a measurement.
{"material": "amorphous Hf₆₂Si₃₈ oxynitride with 11% N", "nominal_atomic_percent": {"Hf": 21.41, "N": 7.2, "O": 58.27, "Si": 13.12}, "how_its_cells_were_made": "The learned potential PET-MAD-S 1.6 cooled 6 melts of about 101 atoms (starting temperature 4200 to 4500 K) at 92 to 99 K/ps, with its pressure corrected to DFT's, to 45% of their starting temperature, and then to 300 K in a few ps. VASP, in r²SCAN+rVV10 without spin, then relaxed each glass's atoms and volume at 0 K. Springs kept the hot anions from pairing. So fast a quench leaves more disorder than a real glass has, and the composition may really crystallise or unmix.", "cell": "Number 5 of 6. One cell's values scatter about the glass's.", "atoms_in_the_cell": {"Hf": 21, "N": 6, "O": 57, "Si": 12}, "structure": {"method": "A learned potential's quench, last relaxed in r²SCAN+rVV10 by our DFT code.", "cubic_cell_side_angstrom": 10.673, "positions_angstrom": {"Hf": [[0.77, 1.69, 4.31], [0.29, 6.23, 4.96], [2.81, 3.85, 9.59], [6.29, 2.91, 0.02], [4.72, 7.92, 3.84], [7.58, 7.55, 0.61], [6.06, 10.11, 1.68], [4.96, 4.45, 3.1], [1.24, 4.65, 1.66], [3.56, 6.14, 6.5], [6.74, 5.67, 5.64], [9.01, 7.91, 7.09], [4.23, 0.68, 9.71], [2.85, 2.15, 1.7], [6.11, 5.86, 8.77], [3.94, 6.64, 0.39], [8.33, 4.25, 2.4], [7.93, 10.65, 9.26], [5.76, 8.51, 6.94], [8.03, 8.29, 3.91], [8.13, 0.57, 5.7]], "N": [[9.92, 5.12, 1.13], [4.24, 2.48, 0.09], [7.86, 3.94, 6.39], [7.26, 6.89, 7.4], [4.7, 9.98, 3.27], [6.37, 7.78, 5.0]], "O": [[8.95, 2.33, 2.64], [4.61, 10.46, 7.82], [4.5, 5.01, 9.81], [7.16, 1.73, 4.39], [2.16, 5.37, 7.98], [7.85, 5.83, 10.08], [4.47, 6.48, 2.3], [1.6, 3.08, 0.34], [4.72, 5.65, 4.72], [2.19, 5.56, 0.14], [6.74, 1.4, 1.64], [1.07, 0.55, 8.21], [3.14, 2.08, 8.37], [8.35, 6.53, 2.46], [2.65, 0.36, 0.56], [9.61, 7.59, 0.47], [1.02, 3.31, 8.32], [3.96, 0.89, 5.46], [7.98, 1.48, 7.55], [2.47, 0.88, 3.39], [10.6, 4.39, 6.35], [3.22, 4.2, 2.17], [6.7, 3.7, 8.81], [9.66, 0.72, 9.87], [6.32, 1.15, 9.64], [0.0, 10.59, 4.0], [8.76, 9.35, 5.58], [4.53, 2.2, 3.16], [5.64, 2.23, 6.93], [5.79, 7.19, 10.4], [8.35, 3.45, 0.18], [6.24, 10.48, 5.95], [0.0, 6.62, 7.17], [1.11, 2.97, 2.85], [5.28, 5.06, 7.0], [4.93, 9.95, 0.16], [7.57, 9.5, 0.22], [10.08, 4.97, 9.04], [7.9, 10.37, 3.17], [6.31, 4.24, 1.57], [1.52, 9.26, 2.28], [9.65, 2.08, 5.4], [4.6, 7.27, 8.03], [8.87, 6.85, 5.2], [6.55, 8.23, 2.32], [2.97, 8.31, 0.39], [3.86, 8.01, 5.66], [7.35, 9.31, 7.94], [6.93, 4.67, 3.87], [1.63, 2.0, 6.05], [9.6, 4.47, 4.16], [0.86, 8.17, 4.75], [9.86, 8.36, 2.83], [0.84, 9.53, 10.3], [2.08, 5.61, 5.26], [0.58, 6.31, 2.8], [9.8, 9.41, 8.32]], "Si": [[1.99, 9.52, 0.75], [4.04, 0.75, 3.86], [0.07, 10.41, 9.2], [9.94, 6.81, 1.85], [7.75, 1.32, 2.94], [0.48, 9.13, 3.51], [0.5, 5.02, 7.8], [9.13, 4.79, 10.32], [7.06, 2.89, 7.43], [5.08, 0.75, 6.59], [1.65, 1.96, 7.65], [9.32, 3.69, 5.59]]}}, "density": {"method": "The volume that VASP's r²SCAN+rVV10 gave after the learned potential's quench.", "known_error": "It was 4% from the measured density (root mean square) in 45 oxide glasses and dense films.", "g_per_cm3": 6.94}, "thermal_conductivity": {"method": "Calculated by the harmonic theory of Allen and Feldman, in r²SCAN+rVV10 without spin, by our plane-wave PAW DFT code. That relaxed the cell's atoms again at its volume, to 0.003 eV/Å, and found its force constants by perturbation theory, at 500 eV and Γ. They were interpolated to 4×4×4 wavevectors, with the long-ranged forces of the Born charges. A mode's diffusivity sums its couplings to the others by the heat flux, and we gave that sum's delta function a Gaussian's standard deviation of 1.4 meV, which is four spacings of the lower half of the modes. The modes have Bose–Einstein statistics, and the structure is frozen at every temperature. Anharmonicity, the long free paths of sound waves, any electrons' heat and a film's interfaces are left out.", "known_error": "It usually reads low, and it failed its check on films. For about 55 bulk oxide glasses at room temperature, it gave a median 0.8 of the measured value, and 0.65 to 1.1 for eight in ten. About a quarter of those were measured as diffusivities, which we multiplied by our own heat capacities. For 19 oxide and nitride films the median was 0.8 too, but that range was 0.5 to 1.6, and it predicted the changes between one laboratory's films no better than assuming none. In–Zn and In–Ga–Zn oxides read 0.45 to 0.75, and no oxide of Hf or Zr could be checked. Other temperatures are nearly unchecked, and the cold values can be much lower still, as Si₃N₄'s was at 100 K.", "at_300_k_w_per_m_k": 0.708, "along_x_y_and_z_at_300_k_w_per_m_k": [0.694, 0.66, 0.771], "by_temperature_w_per_m_k": {"100 K": 0.333, "150 K": 0.466, "200 K": 0.571, "250 K": 0.65, "300 K": 0.708, "400 K": 0.786, "500 K": 0.831, "600 K": 0.859}}, "dielectric_response": {"method": "Perturbation theory in r²SCAN+rVV10 by our DFT code, on a shifted 2×2×2 mesh, with the ions' part from the harmonic modes at Γ. One soft mode can dominate that part in a cell.", "known_error": "These weren't themselves checked against measurements. In 356 oxide cells both constants were a median 2% above those of a method in VASP, whose static constant erred by about 25% against measured oxides. That one was 1.6 to 1.8 times too high for five of nine films with much La or Zr, and only 0.4 to 0.6 of the four highest measured constants, those of Nb₂O₅, SrTa₂O₆, LaLuO₃ and a bismuth borate.", "electronic_dielectric_constant": 3.74, "static_dielectric_constant": 12.6, "mean_born_charges_e": {"Hf": 4.69, "N": -2.74, "O": -2.19, "Si": 3.56}}, "run_times": ["r²SCAN+rVV10 relaxation, perturbation theory with a field and Allen–Feldman sums in our DFT code (96 atoms): 628 s on 16 vCPUs (AMD EPYC)."]}